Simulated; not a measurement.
{"formula": "Sb2AsSe2", "space_group": "C2/m", "property": "lattice thermal conductivity", "of": {"temperature_K": 600}, "method": {"name": "the phonons' Boltzmann equation with three-phonon, four-phonon and isotope scattering, and wave-like tunnelling between branches, on forces from r²SCAN+rVV10", "program": "The DFT code, phono3py 4.13 and FourPhonon 1.3, with our own scripts for the force constants", "known_error": "In our test of r²SCAN+rVV10 near 300 K on 14 crystals of layers or chains, and none of molecules, it was typically a factor of 1.4 from the measured value, and mostly too high."}, "notes": ["The crystal is taken as perfectly ordered, and any mixing of its elements on one kind of site, as in a solid solution, would usually lower the conductivity, and greatly if their masses differ widely.", "The conductivity is a mean over directions, for the perfect lattice as it is at 0 K, whether or not that survives to this temperature.", "The force constants were fitted to the forces in 142 randomly displaced supercells, without the long-range forces of Born charges, for which the crystal's gap in r²SCAN+rVV10 is too narrow.", "Across weak bonds the value is the least sure: in three layered crystals, other random supercells moved it by 11 to 24%, and the ratio of the best direction to the worst by up to 37%.", "The strongest bonds set the cubic forces' share, which says little of a loosely held atom.", "The carriers' medians are weighted by the heat that each mode carries, and that of the free path needn't be the product of the other two. These medians follow whichever modes still carry the heat, so more scattering can raise them.", "The carriers' speed along a direction is only its part that way, and the figures that name no direction are of the mean.", "Branches are counted from the lowest at each wavevector.", "The phonons' mesh has 850 wavevectors, and a listed mode's share of the heat is that of all its equivalent wavevectors together. The modes nearest Γ also stand for the longer waves that the mesh misses, so their shares, and those of the lowest frequencies, depend on the mesh. The four-phonon rates are sampled at random, so the lifetime and share of a mode that is scattered mostly that way can be far off.", "Tunnelling between branches is in the conductivity, and is left out of the shares of the heat and of the medians.", "The grains' walls are taken to scatter every phonon. The values by axis within one grain have the bulk crystal's tunnelling.", "An element's sites are numbered in the order in which the structure lists them.", "Wavevectors q are in the reciprocal axes of the conventional cell.", "The values leave out spin–orbit coupling."], "caution": "Some of these results are doubtful; see the notes after them.", "structure": {"cell": {"a": 11.144, "b": 4.035, "c": 12.978, "beta": 114.29}, "sites": [["Sb", "4i", 0.0875, 0, 0.3982], ["Sb", "4i", 0.288, 0, 0.837], ["As", "4i", 0.1145, 0, 0.0117], ["Se", "4i", 0.328, 0, 0.4207], ["Se", "4i", 0.4805, 0, 0.77]], "relaxed_in": "r²SCAN+rVV10", "starting_structure": "a calculated one, made by putting other elements into a structure from the Materials Project or the Crystallography Open Database and relaxing it with the learned potential PET-OMat"}, "values": {"conductivity_W_per_m_K": 0.92, "conductivity_by_axis_W_per_m_K": {"a": 0.4, "b": 1.7, "c": 0.54}, "principal_conductivities_W_per_m_K": [0.39, 0.63, 1.7], "isotopically_pure_conductivity_W_per_m_K": 0.92, "conductivity_in_100_nm_grains_W_per_m_K": 0.77, "conductivity_by_axis_within_one_100_nm_grain_W_per_m_K": {"a": 0.33, "b": 1.5, "c": 0.42}, "frequency_below_which_heat_is_carried_in_100_nm_grains_cm-1": {"50%": 36, "90%": 89}, "percent_of_heat_by_the_lowest_three_branches_in_100_nm_grains": 58, "lattice_thermal_diffusivity_mm2_per_s": 0.6, "isochoric_heat_capacity_MJ_per_m3_K": 1.54, "heat_carriers": {"median_free_path_nm": 11, "median_speed_km_per_s": 1.7, "median_lifetime_ps": 6.6, "percent_of_heat_capacity_that_carries_half_the_heat": 1.2}, "heat_carriers_along_the_best_direction": {"median_speed_km_per_s": 1.5, "median_lifetime_ps": 4.7, "percent_of_heat_capacity_that_carries_half_the_heat": 1.6}, "heat_carriers_along_the_worst_direction": {"median_speed_km_per_s": 1.1, "median_lifetime_ps": 12, "percent_of_heat_capacity_that_carries_half_the_heat": 0.2}, "frequency_below_which_heat_is_carried_cm-1": {"50%": 30, "90%": 82}, "percent_of_heat_by_frequency_cm-1": {"0 to 20": 30, "20 to 40": 34, "40 to 60": 19, "60 to 80": 7, "80 to 100": 5, "100 to 120": 1, "over 120": 5}, "percent_of_heat_by_branch": {"1": 26, "2": 18, "3": 20, "4": 7, "5": 6, "6": 5, "7 to 30": 17}, "modes_that_carry_the_most_heat": [{"branch": 3, "at": "q = (0, 0, 1/5)", "equivalent_wavevectors": 2, "frequency_cm-1": 16, "speed_km_per_s": 2.7, "lifetime_ps": 44, "percent_of_heat": 2.8}, {"branch": 3, "at": "q = (0, 1/17, 0)", "equivalent_wavevectors": 2, "frequency_cm-1": 18, "speed_km_per_s": 3.7, "lifetime_ps": 27, "percent_of_heat": 2.7}, {"branch": 1, "at": "q = (1/5, 0, 0)", "equivalent_wavevectors": 2, "frequency_cm-1": 10, "speed_km_per_s": 2.1, "lifetime_ps": 45, "percent_of_heat": 1.9}, {"branch": 3, "at": "q = (1/5, 1/17, −1/5)", "equivalent_wavevectors": 4, "frequency_cm-1": 25, "speed_km_per_s": 3.1, "lifetime_ps": 13, "percent_of_heat": 1.9}, {"branch": 1, "at": "q = (1/5, 0, −1/5)", "equivalent_wavevectors": 2, "frequency_cm-1": 9, "speed_km_per_s": 2.0, "lifetime_ps": 41, "percent_of_heat": 1.6}, {"branch": 3, "at": "q = (1/5, 1/17, 0)", "equivalent_wavevectors": 4, "frequency_cm-1": 26, "speed_km_per_s": 3.1, "lifetime_ps": 11, "percent_of_heat": 1.6}, {"branch": 3, "at": "q = (1/5, 0, 0)", "equivalent_wavevectors": 2, "frequency_cm-1": 19, "speed_km_per_s": 2.8, "lifetime_ps": 21, "percent_of_heat": 1.6}, {"branch": 1, "at": "q = (1/5, 1/17, 0)", "equivalent_wavevectors": 4, "frequency_cm-1": 13, "speed_km_per_s": 1.8, "lifetime_ps": 30, "percent_of_heat": 1.6}], "heat_capacity_weighted_anharmonic_linewidth_percent_of_frequency": 7.9, "that_linewidth_without_four_phonon_scattering_percent": 5.2, "cubic_forces_at_classical_thermal_displacements_percent_of_harmonic": 25, "four_phonon_percent_of_heat_carrying_phonons_scattering": 21, "tunnelling_percent_of_conductivity": 16}, "ground_state": {"method": "r²SCAN+rVV10", "program": "dft", "energy_above_hull_meV_per_atom": 0, "magnetic_order": "none"}, "notes_on_the_results": {"notes": ["The direction of the lowest principal value lies 12° from a.", "The conductivity would be 28% higher without four-phonon scattering, and 1% lower in the relaxation-time approximation.", "Our own correction for the longest sound waves, which phono3py's mesh samples poorly, gives 10% of the conductivity.", "Tunnelling isn't calculated again for the mean values without four-phonon scattering, with one isotope of each element and in grains, but is held at 0.15 W/(m K).", "By the fitted force constants, the lowest optical mode at Γ is 37 cm⁻¹, moving the atoms mostly along b, with 80% of its kinetic energy on Sb (52% on Sb1 and 29% on Sb2) and 18% on As; and the lowest mode of the waves that double the cell, at q = (0, 0, 1/2), is 18 cm⁻¹, moving the atoms mostly along a, with 59% of its kinetic energy on Sb (37% on Sb1 and 22% on Sb2) and 40% on Se (25% on Se1 and 15% on Se2). Under 40 cm⁻¹ the fit can be off by tens of cm⁻¹, and can hide a weak instability.", "At 600 K its phonons are strongly damped. Heat then also shifts their frequencies, which is left out, and can change the value by a third or more.", "A separate calculation of its harmonic spectrum, by frozen waves, found no imaginary mode at its own wavevectors.", "The remaining notes are on the crystal's structure and ground state.", "In r²SCAN+rVV10, a gap as narrow as this crystal's is often half the real one, or less."]}, "run_times": {"this_property": ["Drawing of randomly displaced supercells: 2 s on 4 vCPUs (AMD EPYC).", "r²SCAN+rVV10 single point, 146 runs: from 13 s (30 atoms, 18 k-points) to 90 s (40 atoms, 24 k-points) on 16 vCPUs, summing to 78 min.", "phono3py and FourPhonon, phonon Boltzmann transport with three-phonon scattering and randomly sampled four-phonon processes, after a fit of force constants to given forces (10 atoms, 850 three-phonon q-points): 6.2 min on 16 vCPUs (AMD EPYC).", "Together these used 22 vCPU-hours."]}}